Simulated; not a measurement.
{"formula": "Se2S", "space_group": "P2_1", "property": "Seebeck coefficient against doping and temperature", "of": {"carriers": "electrons"}, "method": {"name": "Boltzmann equation at a constant relaxation time, on r²SCAN's bands with spin–orbit coupling and without rVV10", "program": "The DFT code and BoltzTraP2 26.3.1", "known_error": "In our only tests with gaps over 1 eV in r²SCAN, on three oxides and TiCoSb, whose gaps reach 2.2 eV, it fell short of all 14 measured coefficients, typically by a third. Our checks add no k-points between the lines that a note describes, so a value can occasionally be off by several times what they show, above all where many bands cross near an edge, as in a supercell."}, "notes": ["Each mass is that of one parabolic band with as many electrons and the same conductivity or Seebeck coefficient.", "The values without an axis are for grains of all orientations side by side. In so low a symmetry the axes are the conductivity's principal ones, which are found anew at each doping and temperature.", "While one sign of carrier conducts, the coefficient depends on how the relaxation time changes with energy, and not on its length. The second set of values has scattering in proportion to the density of states, which in doped crystals missed measurements by more, nearly always falling short, and sometimes had the wrong sign.", "Doping only moves the Fermi level in the static crystal's bands, which is crude at 10²¹ per cm³. Phonon drag and polarons are left out, and whether the crystal can be so doped or so heated isn't calculated.", "The remaining notes are on the crystal's structure and ground state.", "The gap in r²SCAN+rVV10 is typically 20 to 30% too narrow, by our tests."], "caution": "Some of these results are doubtful; see the notes after them.", "structure": {"cell": {"a": 4.089, "b": 8.247, "c": 4.764, "beta": 89.32}, "sites": [["Se", "2a", -0.0172, 0, 0.4269], ["Se", "2a", 0.3748, 0.6044, 0.2187], ["S", "2a", -0.0367, 0.197, 0.1092]], "relaxed_in": "r²SCAN+rVV10", "starting_structure": "a calculated one from the Alexandria database"}, "values": {"net_doping_per_cm3": [1e+18, 1e+19, 1e+20, 1e+21], "seebeck_coefficient_microvolt_per_K": {"300 K": [-579, -385, -214, -86], "600 K": [-708, -511, -317, -144], "900 K": [-764, -567, -370, -183]}, "seebeck_coefficient_with_scattering_by_density_of_states_microvolt_per_K": {"300 K": [-435, -244, -96, -37], "600 K": [-591, -394, -209, -85], "900 K": [-676, -479, -287, -130]}, "seebeck_coefficient_by_axis_microvolt_per_K": {"best conducting": {"300 K": [-584, -390, -219, -94], "600 K": [-718, -520, -326, -152], "900 K": [-773, -575, -378, -189]}, "second": {"300 K": [-570, -377, -208, -75], "600 K": [-696, -498, -305, -131], "900 K": [-752, -555, -358, -172]}, "third": {"300 K": [-572, -377, -199, -63], "600 K": [-682, -485, -290, -116], "900 K": [-738, -541, -344, -160]}}, "conductivity_over_relaxation_time_1e18_per_ohm_m_s": {"300 K": [0.041, 0.4, 3.7, 29], "600 K": [0.03, 0.3, 2.9, 25], "900 K": [0.025, 0.25, 2.5, 22]}, "conductivity_over_relaxation_time_by_axis_1e18_per_ohm_m_s": {"best conducting": {"300 K": [0.076, 0.75, 7.0, 58], "600 K": [0.06, 0.6, 5.8, 52], "900 K": [0.052, 0.52, 5.1, 48]}, "second": {"300 K": [0.028, 0.27, 2.5, 18], "600 K": [0.019, 0.19, 1.8, 15], "900 K": [0.015, 0.15, 1.5, 13]}, "third": {"300 K": [0.019, 0.18, 1.7, 11], "600 K": [0.012, 0.12, 1.1, 8.4], "900 K": [0.0088, 0.088, 0.86, 7.0]}}, "undoped_seebeck_coefficient_microvolt_per_K": {"900 K": null}, "undoped_seebeck_coefficient_with_scattering_by_density_of_states_microvolt_per_K": {"900 K": 365}, "undoped_seebeck_coefficient_by_axis_microvolt_per_K": {"best conducting": {"900 K": -293}, "second": {"900 K": null}, "third": {"900 K": 290}}, "undoped_conductivity_over_relaxation_time_1e18_per_ohm_m_s": {"900 K": 0.00078}, "undoped_conductivity_over_relaxation_time_by_axis_1e18_per_ohm_m_s": {"best conducting": {"900 K": 0.0014}, "second": {"900 K": 0.00057}, "third": {"900 K": 0.0004}}, "undoped_carriers_of_each_sign_per_cm3": {"900 K": 1.6e+16}, "fermi_level_above_the_conduction_band_bottom_eV": {"300 K": [-0.09, -0.03, 0.04, 0.15], "600 K": [-0.27, -0.15, -0.03, 0.12], "900 K": [-0.48, -0.3, -0.12, 0.09]}, "conductivity_mass_in_electron_masses": {"300 K": [0.69, 0.7, 0.76, 0.98], "600 K": [0.93, 0.93, 0.96, 1.1], "900 K": [1.1, 1.1, 1.1, 1.3]}, "seebeck_mass_in_electron_masses": {"300 K": [1.9, 2.0, 2.3, 3.0], "600 K": [2.6, 2.7, 2.7, 2.9], "900 K": [2.7, 2.7, 2.7, 2.8]}, "highest_power_factor_over_relaxation_time_1e10_W_per_m_K2_s": {"300 K": 24, "600 K": 52, "900 K": 75}, "doping_at_that_power_factor_per_cm3": {"300 K": 5e+20, "600 K": 8e+20, "900 K": 1e+21}, "seebeck_coefficient_at_that_power_factor_microvolt_per_K": {"300 K": -120, "600 K": -160, "900 K": -183}, "gap_of_these_bands_eV": 1.53}, "ground_state": {"method": "r²SCAN+rVV10", "program": "dft", "energy_above_hull_meV_per_atom": 41, "magnetic_order": "none"}, "notes_on_the_results": {"notes": ["The bands have a gap of 1.53 eV, against a gap of 1.65 eV without spin–orbit coupling.", "Within 0.3 eV of their bottom, the conduction bands have minima at a point near k = (0.48, 0, 0.38) (2 valleys, in one spin–orbit branch), at a point near k = (0.23, 0.44, 0.5) (2 valleys, 0.02 eV higher), at a point near k = (0.23, 0.46, 0.5) (2 valleys, 0.08 eV higher), at a point near k = (0.49, 0, 0.39) (2 valleys, in one spin–orbit branch, 0.09 eV higher) and further off at other points. Here k is in the reciprocal axes of the conventional cell. Valleys with a barrier of under 15 meV between them count as one. Where the coupling parts the spins, a valley that is named for a point may lie beside it. Where two bands cross, the interpolation can make the crossing look like a valley.", "The sums count the calculated bands' states within 1.2 eV of the band edges, with BoltzTraP2's limit on the Fermi function's argument (fd._FD_XMAX) set to 60. For the second set, our script finds the mean squared velocity at each energy in bins of 0.005 meV, on up to eight randomly shifted k-meshes.", "BoltzTraP2 interpolated the bands from 1,325 k-points that symmetry leaves distinct, and misses further points near the edges by about 2 meV. The crystal's lattice planes lie up to 8.2 Å apart, so each k-point near a band edge was put on a line of 12 across the zone, at right angles to those planes. As a check, the sums were repeated with lines of half as many, and with a Fourier series that is smoother from one line to the next, each time with other random shifts. That changes the given tables of Seebeck coefficients and conductivities by 4% or less, with a coefficient's size taken as at least 86 μV/K and at most 500. Any that it changes by over 5%, or doesn't give, is null, as is an axis's coefficient wherever its conductivity is. So is any mass or power factor that rests on one, or itself changes by over 10%, or whose best doping isn't settled.", "The undoped values hang on the gap, and the coefficient above all on the assumption that electrons and holes have the same relaxation time. At 900 K they hold only for a perfect crystal, since a real one's defects can outnumber so few carriers. At 300 and 600 K so few carriers cross the gap that they aren't given.", "The highest power factor is sought among the dopings of 10¹⁷ to 10²¹ per cm³ that give the coefficient the carriers' own sign, and leave the Fermi level within 0.5 eV of the gap. At 900 K it is still rising at one of those limits.", "The remaining notes are on the crystal's structure and ground state.", "Another structure of this formula, one built by analogy with a form of TeSe₂, in space group C2, lies 6 meV per atom below the crystal."]}, "run_times": {"this_property": ["r²SCAN single point, 2 runs (6 atoms): 9 s (60 k-points) and 19 s (240 k-points) on 4 vCPUs (AMD EPYC).", "r²SCAN single point with band energies, 3 runs (6 atoms, 60 k-points): from 11 s (bands at 15 k-points) to 23 s (bands at 126 k-points) on 4 vCPUs (AMD EPYC), summing to 46 s.", "r²SCAN+SOC single point with band energies, 3 runs (6 atoms, 60 k-points): from 19 s (bands at 84 k-points) to 39 s (bands at 295 k-points) on 16 vCPUs (AMD EPYC), summing to 86 s.", "r²SCAN+SOC single point with band energies, 3 runs (6 atoms, 60 k-points): from 2.2 min to 5.7 min (both of those: bands at 240 k-points) on 4 vCPUs (Intel Xeon), summing to 11 min.", "BoltzTraP2, band interpolation and Boltzmann transport, 3 runs (6 atoms, 16 bands): from 45 s (1,325 irreducible k-points) to 54 s (959 irreducible k-points) on 4 vCPUs (Intel Xeon), summing to 2.4 min.", "BoltzTraP2, band interpolation and search for valleys (6 atoms, 16 bands, 610 irreducible k-points): 8 s on 4 vCPUs (AMD EPYC).", "Together these used 81 vCPU-minutes."]}}